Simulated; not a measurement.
{"formula": "La6Ru2Ir", "space_group": "C2/m", "property": "electric field gradients and quadrupole couplings", "method": {"name": "r²SCAN", "program": "dft", "known_error": "These runs use the DFT code's usual PAW data, as the ground state did."}, "notes": ["The gradients are for atoms at rest. Vzz is the tensor's principal value of largest size. A coupling is the size of eQVzz/h, for the isotope's tabulated quadrupole moment Q (Stone, IAEA, INDC(NDS)-0833, 2021). A site's number counts its element's sites in the structure's order.", "Spin–orbit coupling is left out, which can move the gradients at and beside Ir. In our tests it moved some heavy elements' by next to nothing, and Bi's in Bi₂Se₃ by over half.", "The gradients are those of the magnetic state, whose order, uneven filling of the orbitals or slight distortion can give a site a gradient or an asymmetry that the structure's symmetry forbids. Where it makes a site's atoms differ, the largest is given. An NQR line leaves out the hyperfine field of that order, which would split it."], "caution": "Some of these results are doubtful; see the notes after them.", "values": {"sites": {"La1": {"Vzz_1e21_V_per_m2": -6.54, "asymmetry": 0.48, "isotope": "139La", "quadrupole_coupling_size_MHz": 32.6, "highest_NQR_line_MHz": 6.82}, "La2": {"Vzz_1e21_V_per_m2": -12.8, "asymmetry": 0.28, "isotope": "139La", "quadrupole_coupling_size_MHz": 63.7, "highest_NQR_line_MHz": 13.5}, "Ru": {"Vzz_1e21_V_per_m2": 12.1, "asymmetry": 0.22, "isotope": "101Ru", "quadrupole_coupling_size_MHz": 134, "highest_NQR_line_MHz": 39.9}, "Ir": {"Vzz_1e21_V_per_m2": 29.0, "asymmetry": 0.87, "Vzz_axis": "at 18° to its shortest bond (to La)", "isotope": "191Ir", "quadrupole_coupling_size_MHz": 572, "highest_NQR_line_MHz": 320}}}, "structure": {"cell": {"a": 6.474, "b": 10.9, "c": 7.316, "beta": 94.75}, "sites": [["La", "4i", 0.23, 0, 0.8432], ["La", "8j", 0.2309, 0.3265, 0.7069], ["Ru", "4g", 0, 0.2392, 0], ["Ir", "2c", 0, 0, 0.5]], "relaxed_in": "r²SCAN", "starting_structure": "a calculated one from the Alexandria database"}, "ground_state": {"method": "r²SCAN", "program": "dft", "energy_above_hull_meV_per_atom": 101, "magnetic_order": "ferromagnetic", "kind_of_order_is_decided_in_this_method": false}, "notes_on_the_results": {"notes": ["By Löwdin's projections in the DFT code, Ir's d orbitals hold 8.09 electrons, and dxy + dx²−y² − (dxz + dyz)/2 − dz² is +0.08, with z along the axis of Vzz. These counts move charge from anions to cations, so they compare only between sites with like neighbours, and to about 0.03 electron. A positive imbalance makes Vzz more positive, but uneven p orbitals, which aren't counted, often outweigh it.", "The gradient at Ir is less sure than the known error says.", "At La1, La2 and Ru, a coarser mesh of k-points may change the gradient by up to a quarter, or by 0.04 × 10²¹ V/m² where it is small.", "Where the asymmetry is near 1, Vzz's sign and axis say little.", "The remaining notes are on the crystal's structure and ground state.", "The magnetic order is undecided, since the lowest states are too close to rank with confidence. DFT often gives a metal weak moments that the real one lacks, so this one's may not be real."]}, "run_times": {"this_property": ["r²SCAN single point with electric field gradients (9 atoms, 1,600 k-points, spin-polarised): 11 min on 16 vCPUs (Intel Xeon).", "r²SCAN single point with electric field gradients on a coarser k-mesh as a check (9 atoms, 800 k-points, spin-polarised): 8.4 min on 16 vCPUs (Intel Xeon).", "r²SCAN single point (9 atoms, 360 k-points, spin-polarised): 77 s on 16 vCPUs (AMD EPYC).", "Together these used 5.4 vCPU-hours."]}}